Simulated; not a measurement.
{"reaction": "BCl2(NiPr2) → BCl2 + NiPr2", "what": "Loss of NiPr2 from dichloro(diisopropylamino)borane as a radical, in the gas", "ligands": {"NiPr2": "diisopropylamido"}, "about": "Each species is calculated as one uncharged molecule in vacuum, in its lowest form found, whatever its form in a real solid, liquid or vapour. Molecules are chosen to fill series, and some have never been made.", "series": ["Loss of NiPr2 from MCl2(NiPr2) as a radical, in the gas", "Loss of X from BCl2X as a radical, in the gas", "Loss of NiPr2 from B(NiPr2)Z2 as a radical, in the gas"], "method": {"program": "The DFT code, in Gaussian basis sets, with all electrons and scalar relativity (X2C).", "structures": "Shapes, conformers and spins were searched with the learned potential OrbMol-v2. The lowest few of each spin were then relaxed in PBE0-D3(BJ), which also gave the harmonic vibrations. That used x2c-TZVPPall on C and H, and the energies' basis on other atoms.", "energies": "Single points on those structures, each with a search for lower electronic states, in x2c-TZVPPall (quadruple zeta from K on) with added diffuse functions, and with no counterpoise correction. Open shells are unrestricted, and so is a singlet where that lowers it. Each species has the spin that is lowest in ωB97M-V, which is the main method. ωB97M(2) is a double hybrid.", "CCSD(T)": "On restricted Hartree–Fock orbitals, in x2c-TZVPPall, plus MP2's change on going to x2c-QZVPPall with added diffuse functions. Hf to Hg instead have cc-pwCVTZ-PP and cc-pwCVQZ-PP, with core potentials. The valence is correlated, with any shells just under it, and the rest is frozen. It isn't extrapolated to a complete basis.", "thermal_terms": "An ideal gas at 1 bar, of rigid rotors with PBE0-D3(BJ)'s unscaled harmonic vibrations. The entropy of modes under about 100 cm⁻¹ is damped by Grimme's formula. Only one conformer counts, so entropies and free energies of floppy molecules are rough. All the methods share these terms, and the spin–orbit shift.", "charges_and_bond_orders": "Intrinsic charges and spin populations come from the DFT code's own form of intrinsic atomic orbitals, and bond orders are Wiberg–Mayer indices in similar orbitals.", "spin_orbit_coupling": "Only degenerate radicals' first-order lowering is counted, from their PBE0 orbitals, or for a free atom from the DFT code's built-in PBE atom."}, "check_against_measurements": "This reaction counts as unchecked, as the check had too few cases like it. On 36 measured main-group bond enthalpies (nearly all to H, halogens or alkyls, and none of them to Ga or In), ωB97M-V is off by a mean of 10 kJ/mol (3.1%), and passes the marks that were set beforehand.", "check_of_the_search": "Of 139 random reactions that were searched again, with 2.5 times the effort and other random starts, 0 of 263 species and 2 of 32 saddles came out over 4 kJ/mol lower. The largest fall in a barrier was 41 kJ/mol (13%). The reaction enthalpies moved by a mean of 0.1 kJ/mol (0.04%). That leaves out 1 whose repeat hadn't ended.", "products_less_reactants": {"enthalpy_at_298_K_kJ_per_mol": {"ωB97M-V": 515.0, "PBE0-D3(BJ)": 490.3, "r²SCAN-D4": 465.6, "ωB97M(2)": 515.6, "CCSD(T)": 508.4}, "agreement": "The 5 values agree on its sign. They span 50 kJ/mol, or 10% of ωB97M-V's.", "its_parts_kJ_per_mol": {"ωB97M-V electronic energy": 532.1, "spin–orbit shift": 0.0, "PBE0-D3(BJ) zero-point energy": -20.2, "heating to 298 K": 3.1}, "PBE0-D3(BJ)_entropy_at_298_K_J_per_mol_K": 206, "ωB97M-V_Gibbs_energy_at_1_bar_kJ_per_mol": {"298 K": 454, "500 K": 411, "700 K": 370}, "D3(BJ)_dispersion's_part_of_PBE0's_value_kJ_per_mol": 20.9}, "the_broken_bond_in_PBE0-D3(BJ)": {"ligand": "NiPr2", "distances_Å": {"B–N": 1.388}, "bond_order": 1.35, "relaxed_force_constant_N_per_m": 657, "ligand's_intrinsic_charge_e": 0.03, "ligand's_Bader_charge_e": -0.67, "electronic_energy_to_part_the_unrelaxed_fragments_kJ_per_mol": 545, "their_relaxation_afterwards_kJ_per_mol": {"the rest": -14, "the ligand": -24}}, "ceilings_on_the_rate": {"method": "A rough ceiling, as no path was searched: the equilibrium constant, times the rate at which the two products would rejoin if every collision of hard spheres 5 Å across did so, and at most kT/h. A barrier to rejoining, a change of spin or the need to line up makes the real rate lower, perhaps by powers of ten. It's the forward rate alone, in the high-pressure limit, so a small molecule at a reactor's pressure can be far slower, and a surface far faster. The rates aren't checked against measurements, and an error of 10 kJ/mol changes one 8-fold at 300 °C. The methods share their entropies, whose error can be tenfold too, and isn't in the spread.", "200 °C": {"log10_of_the_rate_per_s": {"ωB97M-V": -36.3, "PBE0-D3(BJ)": -33.6, "r²SCAN-D4": -30.8, "ωB97M(2)": -36.4, "CCSD(T)": -35.6}, "spread_across_methods_in_powers_of_ten": 5.5, "in_ωB97M-V": {"set_by": "the products' parting", "ΔH_kJ_per_mol": 514, "log10_of_the_prefactor_of_exp(−ΔH/RT)_per_s": 20.5}}, "300 °C": {"log10_of_the_rate_per_s": {"ωB97M-V": -26.4, "PBE0-D3(BJ)": -24.1, "r²SCAN-D4": -21.9, "ωB97M(2)": -26.5, "CCSD(T)": -25.8}, "spread_across_methods_in_powers_of_ten": 4.6, "in_ωB97M-V": {"set_by": "the products' parting", "ΔH_kJ_per_mol": 513, "log10_of_the_prefactor_of_exp(−ΔH/RT)_per_s": 20.4}}, "400 °C": {"log10_of_the_rate_per_s": {"ωB97M-V": -19.5, "PBE0-D3(BJ)": -17.5, "r²SCAN-D4": -15.6, "ωB97M(2)": -19.5, "CCSD(T)": -18.9}, "spread_across_methods_in_powers_of_ten": 3.9, "in_ωB97M-V": {"set_by": "the products' parting", "ΔH_kJ_per_mol": 513, "log10_of_the_prefactor_of_exp(−ΔH/RT)_per_s": 20.3}}}, "species": [{"species": "BCl2(NiPr2)", "name": "dichloro(diisopropylamino)borane", "formula": "C6H14BCl2N", "spin": "singlet", "starts_relaxed": {"by the learned potential": 32, "by DFT, until clearly higher": 1}, "in_PBE0-D3(BJ)": {"bonds_to_the_centre": [{"ligand": "Cl", "count": 2, "distances_Å": {"B–Cl": 1.777}, "bond_order": 1.1, "relaxed_force_constant_N_per_m": 309, "ligand's_intrinsic_charge_e": -0.12}, {"ligand": "NiPr2", "count": 1, "distances_Å": {"B–N": 1.388}, "bond_order": 1.35, "relaxed_force_constant_N_per_m": 657, "ligand's_intrinsic_charge_e": 0.03}], "angles_degrees": {"Cl–B–Cl": [114], "Cl–B–N": [122, 124]}, "centre's_charge_e": {"intrinsic": 0.2, "Bader": 2.11}, "dipole_moment_D": 3.36, "highest_filled_level_eV": -7.4, "orbital_gap_eV": 7.1, "zero_point_energy_kJ_per_mol": 534.7, "entropy_at_298_K_J_per_mol_K": 454, "strongest_harmonic_infrared_bands_[cm⁻¹,km/mol]": [[929, 117], [1179, 107], [1358, 172], [1520, 130], [3134, 80]], "atoms_Å": "B 0.000 0.000 0.000; Cl 1.480 -0.462 -0.867; Cl -0.545 1.655 -0.328; C -3.081 -0.290 0.686; C -1.893 -0.548 1.600; C -1.689 0.553 2.629; N -0.659 -0.873 0.855; C -0.155 -2.237 1.086; C -1.137 -3.292 0.599; C 0.253 -2.452 2.536; H -2.961 0.630 0.117; H -3.214 -1.114 -0.016; H -3.990 -0.201 1.285; H -2.128 -1.453 2.161; H -0.849 0.318 3.284; H -1.498 1.516 2.158; H -2.585 0.649 3.245; H 0.744 -2.330 0.481; H -1.378 -3.138 -0.454; H -2.069 -3.288 1.169; H -0.694 -4.283 0.706; H -0.596 -2.398 3.220; H 0.989 -1.708 2.844; H 0.700 -3.441 2.649"}}, {"species": "BCl2", "name": "boron dichloride", "formula": "BCl2", "spin": "doublet", "⟨S²⟩_in_ωB97M-V": 0.752, "starts_relaxed": {"by the learned potential": 8, "by DFT, until clearly higher": 3}, "in_PBE0-D3(BJ)": {"bonds_to_the_centre": [{"ligand": "Cl", "count": 2, "distances_Å": {"B–Cl": 1.719}, "bond_order": 1.35, "relaxed_force_constant_N_per_m": 373, "ligand's_intrinsic_charge_e": -0.01}], "angles_degrees": {"Cl–B–Cl": [125]}, "centre's_charge_e": {"intrinsic": 0.02, "Bader": 1.42}, "centre's_intrinsic_spin_population": 0.88, "dipole_moment_D": 0.28, "highest_filled_level_eV": -6.45, "orbital_gap_eV": 4.4, "zero_point_energy_kJ_per_mol": 11.9, "entropy_at_298_K_J_per_mol_K": 270, "strongest_harmonic_infrared_bands_[cm⁻¹,km/mol]": [[282, 1], [703, 19], [1008, 388]], "atoms_Å": "B 0.000 0.000 0.000; Cl -1.614 -0.338 0.486; Cl 0.955 -0.980 -1.041"}}, {"species": "NiPr2", "name": "diisopropylaminyl radical", "formula": "C6H14N", "smiles": "CC(C)[N]C(C)C", "spin": "doublet", "⟨S²⟩_in_ωB97M-V": 0.754}], "run_times": ["search over shapes, conformers and spins, with the learned potential OrbMol-v2, 3 runs (3 to 24 atoms): 9 to 254 s each on 4 vCPUs (AMD EPYC, Intel Xeon).", "PBE0-D3(BJ) relaxations and vibrations, in the DFT code, 2 runs (21 to 24 atoms): 71 to 264 s each on 8 vCPUs (AMD EPYC).", "single points in four functionals, with PBE0's charges and bond orders, in the DFT code, 2 runs (21 to 24 atoms): 65 to 193 s each on 8 vCPUs (AMD EPYC).", "PBE0-D3(BJ) relaxations and vibrations, in the DFT code (3 atoms): 58 s on 4 vCPUs (Intel Xeon).", "single points in four functionals, with PBE0's charges and bond orders, in the DFT code (3 atoms): 13 s on 4 vCPUs (AMD EPYC).", "CCSD(T) in a triple-zeta basis, and MP2 in a quadruple-zeta one, in the DFT code, 2 runs (21 to 24 atoms): 586 to 999 s each on 32 vCPUs (AMD EPYC, Intel Xeon).", "CCSD(T) in a triple-zeta basis, and MP2 in a quadruple-zeta one, in the DFT code (3 atoms): 8 s on 4 vCPUs (AMD EPYC).", "CCSD(T) in a triple-zeta basis, and MP2 in a quadruple-zeta one, in the DFT code, in which at least one calculation stopped for want of memory (21 atoms): 104 s on 16 vCPUs (AMD EPYC).", "PBE0-D3(BJ) single points of the two unrelaxed fragments, in the DFT code (21 atoms): 8 s on 8 vCPUs (AMD EPYC)."]}